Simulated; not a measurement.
{"formula": "Co3Rh", "space_group": "Pmm2", "property": "magnetic ground state among collinear orders", "method": {"name": "r²SCAN", "program": "dft", "known_error": "On metals of V to Ni other than oxides and halides in our tests, it told rightly whether a magnet has a net moment or is an antiferromagnet in 82 of 96, made strong magnets' net moments 14% too large on average, and gave moments to 13 of 22 that have no magnetic order. Its competing phases and elements may have used any of our builds. Put on one zero, their energies agreed within 0.13 meV per atom in nine of ten, but about one magnetic run in fifty ended in another state."}, "notes": ["The moments are spins alone, and a site's is that within a sphere whose radius is about 0.4 of its atom's shortest bond.", "A label such as Co1 counts that element's sites, in the structure's order.", "Moments that are too large can reverse the polarisation's sign, as they do in iron.", "r²SCAN puts the magnetic metals Cr, Fe and Co too low in energy beside many of their compounds, so one that has been made can seem unstable, most of all where that element is among its competing phases.", "In our tests r²SCAN made most magnetic metals' net moments too large, a few by over half. A weak moment can be several times too large, and even a large one may not be real."], "caution": "Some of these results are doubtful; see the notes after them.", "values": {"magnetic_order": "ferromagnetic", "kind_of_order_is_decided_in_this_method": true, "net_moment_μB_per_formula_unit": 6.59, "magnetisation_T": 1.63, "site_moments_μB": {"Co1": 2.08, "Co2": 2.07, "Co3": 2.05, "Rh": 0.84}, "spin_polarisation_at_fermi_level_percent": -59, "list_of_orders": [{"order": "parallel spins", "energy_meV_per_magnetic_atom": 0}, {"order": "spins opposed in none of the Co1–Co3 pairs at 2.44 Å, none of the Co2–Co3 pairs at 2.48 Å, none of the Co1–Rh pairs at 2.51 Å and all of the Co2–Rh pairs at 2.52 Å (0.3 μB on Rh)", "energy_meV_per_magnetic_atom": 131}, {"order": "spins opposed in none of the Co1–Co3 pairs at 2.44 Å, half of the Co2–Co3 pairs at 2.48 Å, half of the Co1–Rh pairs at 2.51 Å and none of the Co2–Rh pairs at 2.52 Å (0.3 μB on Rh)", "energy_meV_per_magnetic_atom": 196}, {"order": "spins opposed in all of the Co1–Co3 pairs at 2.44 Å, none of the Co2–Co3 pairs at 2.48 Å, none of the Co1–Rh pairs at 2.51 Å and none of the Co2–Rh pairs at 2.52 Å (0.6 μB on Rh)", "energy_meV_per_magnetic_atom": 236}]}, "structure": {"cell": {"a": 2.685, "b": 4.073, "c": 4.311}, "sites": [["Co", "1a", 0, 0, 0], ["Co", "1b", 0, 0.5, 0.3636], ["Co", "1c", 0.5, 0, 0.4723], ["Rh", "1d", 0.5, 0.5, 0.8586]], "relaxed_in": "r²SCAN", "starting_structure": "a calculated one from the Alexandria database"}, "ground_state": {"method": "r²SCAN", "program": "dft", "energy_above_hull_meV_per_atom": 45}, "notes_on_the_results": {"notes": ["By their coarse meshes of k-points, the list's energies can be several meV off.", "The polarisation is averaged over about 0.1 eV, and is negative since it favours the minority spin.", "Another structure of this formula, one built by analogy with a form of RhIr₃, in space group Pm-3m, lies 27 meV per atom below the crystal.", "This is the lowest state found from 35 collinear starts. The list's distances and energies, per Co, are from rougher runs with fewer k-points, on the structure relaxed from parallel spins. With the two compared states relaxed and with the full k-points, the best other state lies 97 meV per Co higher. The list leaves out further states, from +233 up.", "The best other state, which lay at +131 meV per Co in the rougher runs, has relaxed into a structure that differs from the ground state's by a strain of up to 3.8% and shifts of up to 0.12 Å. A start with parallel spins that is relaxed from there reaches no clearly lower form.", "The ground state leaves out spin–orbit coupling, which is strong on Rh, and can change or remove the moments, and with them the order and any gap."]}}